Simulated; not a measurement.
{"formula": "SiSe2F5", "space_group": "C2/m", "property": "optical response and colour of a metal", "method": {"name": "r²SCAN+rVV10", "program": "dft", "known_error": "In our tests on 21 metals, its reflectance near 633 nm missed the measured one by 4 percentage points in the median, but by 19 to 28 in copper, TiN and AuAl₂, and in an earlier test by 38 in VN."}, "notes": ["The spectrum is that of independent particles, without local fields or spin–orbit coupling. The free electrons' damping isn't calculated, but taken as 0.1 eV. The transitions between bands are smeared by 0.1 eV, and their lifetimes, which would smooth peaks and dips, are left out.", "A reflectance is a flat surface's at normal incidence, and the colour is that of its mirror reflection in daylight. They and ε are means over polarisations. The film is free-standing and has that mean ε, and the sunlight is AM1.5G. The sphere is far smaller than the wavelength, and a value for a range is a mean over photon energy.", "The lowest plasmon is taken as the first energy at which ε₁ rises through zero with an ε₂ under 2, or under 5 if that zero is sharp. The strongest peak of energy loss can lie far higher."], "caution": "Some of these results are doubtful; see the notes after them.", "structure": {"cell": {"a": 13.624, "b": 3.516, "c": 5.2, "beta": 95.26}, "sites": [["Si", "2a", 0, 0, 0], ["Se", "4i", 0.3073, 0, 0.5173], ["F", "2b", 0, 0.5, 0], ["F", "4i", 0.0548, 0, 0.2999], ["F", "4i", 0.1091, 0, 0.886]], "relaxed_in": "r²SCAN+rVV10", "starting_structure": "a calculated one from the Alexandria database"}, "values": {"unscreened_plasma_energy_of_free_electrons_eV": 1.7, "least_unscreened_plasma_energy_over_polarisations_eV": 0.06, "polarisation_of_plasmon_and_onset": "in the direction in which the crystal conducts best", "lowest_plasmon_eV": 1.33, "interband_onset_eV": 3.75, "width_of_clear_window_above_plasmon_eV": 2.42, "reflectance_percent": {"450 nm": 14, "550 nm": 11, "633 nm": 9, "650 nm": 9}, "permittivity_at_633_nm": {"ε1": 3.5, "ε2": 0.04}, "interband_ε2": {"0.5 eV": 0.0, "0.75 eV": 0.0, "1 eV": 0.0, "1.25 eV": 0.0, "1.5 eV": 0.0, "2 eV": 0.0, "3 eV": 1.3, "5 eV": 5.2}, "colour_CIELAB": {"L*": 39, "a*": -1, "b*": -9, "C*": 9}, "sunlight_absorbed_by_an_opaque_piece_percent": 84, "daylight_through_a_10_nm_film_percent": 97, "width_of_hyperbolic_range_eV": 0.97, "absorption_of_a_small_sphere_in_water_um2_per_um3": {"400 to 700 nm": 1.6, "700 to 1350 nm": 6.9}, "mean_interband_ε2_from_800_to_2500_nm": 0.0}, "ground_state": {"method": "r²SCAN+rVV10", "program": "dft", "energy_above_hull_meV_per_atom": 56, "magnetic_order": "none"}, "notes_on_the_results": {"notes": ["The free electrons' plasma energy is 1.70 eV (2.9 along b, 0.1 perpendicular to the ab plane and 0.1 along a). The plasmon is given for light polarised in the direction in which the crystal conducts best. With the transitions between bands, the lowest plasmon lies at 1.33 eV, where that polarisation's ε₁ rises through zero and ε₂, with the free electrons' part, is 0.37.", "Up to 8 eV, the mean ε₂ of the transitions between bands has local peaks of 10 at 4.9 eV and 3.6 at 6.4 eV. For light polarised in the direction in which the crystal conducts best, the ε₂ of the transitions between bands first reaches 1 at 3.75 eV. It stays under 1 from the plasmon up to 3.75 eV, which is a clear window of 2.42 eV.", "At 633 nm, depending on the polarisation, the reflectance runs from 5 to 14%, a contrast of 9 points.", "Between 0.5 and 5 eV, a small sphere of it in water absorbs with its most prominent peak at 1.02 eV, where its cross-section for each volume is 45 μm² per μm³ and ε is −3.4 + 0.80i for the polarisation that absorbs most. The sphere's plasmon needs ε₁ near −3.5 and a small ε₂.", "From 0.3 eV, the lowest energy that is looked at, to 1.27 eV the crystal is hyperbolic: ε₁ is negative for one polarisation and positive for another, and in both larger in size than ε₂. The loss matters least at 0.78 eV, where ε is −9.2 + 1.8i along b and 4.2 + 0.00i nearly perpendicular to the bc plane. Its upper end is set by the negative ε₁, and just beyond it ε is −0.39 + 0.41i along b.", "Local fields would change ε most for light polarised perpendicular to its chains. Its free electrons move almost only along one direction. Such a metal often opens a gap by a Peierls distortion, which needs a larger cell or less symmetry than the relaxation allows.", "The remaining notes are on the crystal's structure and ground state.", "The crystal's relaxation began in space group P-1 with 8 atoms in the primitive cell, and ended within 0.03 Å of the higher symmetry of space group C2/m.", "In our runs, under 1% of the halogen-rich crystals that began from a measured structure were metals without moments. So the real crystal may distort, split its valences or take moments, and have a gap, though HSE06 seldom opened one in such a metal's own structure."]}, "run_times": {"this_property": ["r²SCAN+rVV10 single point with independent-particle optics (8 atoms, 504 k-points, 252-point k-mesh for the optics, 74 bands, k·p interpolation between the k-points): 30 s on 16 vCPUs (AMD EPYC)."]}}